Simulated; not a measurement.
{"formula": "La2Sn5", "space_group": "Cmmm", "property": "relaxed structure and formation energy", "method": {"name": "r²SCAN", "program": "dft", "known_error": "On alloys and other crystals with few anions or none in our tests, it missed measured formation enthalpies by 0.05 eV per atom and volumes by 1.5% on average."}, "notes": ["A learned potential took the relaxation's first steps, and DFT finished it. No distortion of lower symmetry was looked for, except any that an order of spins or orbitals brings, so the crystal may be unstable against one.", "The values with spin–orbit coupling rest on a further run, with no atom moved. All the others leave it out.", "The hull is built from a list of measured and predicted phases of these elements, in the same method. Most of those were relaxed by a learned potential and then loosely by DFT, which in a few left the potential's cell as it was.", "The states at the Fermi level are averaged over about 0.1 eV.", "A label such as La1 counts that element's sites, in the structure's order.", "The formation energy is relative to double hcp La and grey Sn.", "r²SCAN puts grey tin, the reference for Sn, about 0.1 eV per atom too far below white tin, the metal (against the real difference in Mehl et al., arXiv:2010.07168). So a metal's formation energy can be about 0.1 eV too high for each Sn atom, as our fit to measured intermetallics also finds, with a wide scatter. That changes its energy above the hull only where elemental Sn is a competing phase."], "caution": "Some of these results are doubtful; see the notes after them.", "values": {"formation_energy_eV_per_atom": -0.642, "energy_above_hull_meV_per_atom": 0, "cohesive_energy_eV_per_atom": 4.09, "band_gap_eV": 0.0, "states_at_fermi_level_per_eV_per_atom": 0.37, "unenhanced_sommerfeld_coefficient_mJ_per_K2_per_mol_of_atoms": 0.86, "density_g_per_cm3": 7.25, "volume_Å3_per_atom": 28.5, "magnetic_order": "none", "formation_energy_with_spin_orbit_eV_per_atom": -0.643, "band_gap_with_spin_orbit_eV": 0.0, "states_at_fermi_level_with_spin_orbit_per_eV_per_atom": 0.36, "dimensions_of_bonding": 3, "is_polar": false, "nearest_neighbours_Å": {"Sn–Sn": 3.02, "La–Sn": 3.31}, "neighbours": {"La1": "10 Sn at 3.34 to 3.61 Å", "La2": "12 Sn at 3.31 to 3.44 Å [cuboctahedron]", "Sn1, Sn2 and Sn4": "8 Sn at 3.28 to 3.55 Å and 4 La at 3.31 to 3.41 Å", "Sn3 and Sn6": "6 Sn at 3.28 to 3.31 Å and 4 La at 3.34 to 3.44 Å", "Sn5": "2 Sn at 3.02 Å (100° apart) and 6 La (4 at 3.40 and 2 at 3.61 Å)"}, "lowest_mixture_of_other_formulas": [{"formula": "La3Sn7", "space_group": "Cmmm", "share_of_atoms": 0.714, "formation_energy_eV_per_atom": -0.666, "structure_is_from": "the Materials Project"}, {"formula": "LaSn3", "space_group": "Pm-3m", "share_of_atoms": 0.286, "formation_energy_eV_per_atom": -0.558, "structure_is_from": "the Materials Project"}], "energy_above_that_mixture_meV_per_atom": -7}, "measured": ["Measured at an unlisted temperature: a = 4.621 Å, b = 35.800 Å and c = 4.688 Å (Dürr et al., Journal of Solid State Chemistry, 2011; COD 1563209). The relaxed volume is 2.9% larger. In the measured cell, the relaxed fractional coordinates put every atom within 0.08 Å of its measured place.", "Measured: volume 27.70 Å³/atom (293 K, diffraction)."], "structure": {"cell": {"a": 4.639, "b": 36.476, "c": 4.716}, "sites": [["La", "4i", 0, 0.2985, 0], ["La", "4i", 0, 0.4326, 0], ["Sn", "2a", 0, 0, 0], ["Sn", "2c", 0.5, 0, 0.5], ["Sn", "4i", 0, 0.1357, 0], ["Sn", "4j", 0, 0.0727, 0.5], ["Sn", "4j", 0, 0.2234, 0.5], ["Sn", "4j", 0, 0.3638, 0.5]], "relaxed_in": "r²SCAN", "before_relaxation": {"source": "a measured one from the Crystallography Open Database", "space_group": "Cmmm", "cell": {"a": 4.621, "b": 35.8, "c": 4.688}, "sites": [["La", "4i", 0, 0.2975, 0], ["La", "4i", 0, 0.4322, 0], ["Sn", "2a", 0, 0, 0], ["Sn", "2c", 0.5, 0, 0.5], ["Sn", "4i", 0, 0.1368, 0], ["Sn", "4j", 0, 0.0713, 0.5], ["Sn", "4j", 0, 0.2224, 0.5], ["Sn", "4j", 0, 0.3617, 0.5]]}}, "notes_on_the_results": {"notes": ["Learned potentials relaxed some other structures of this formula and put them higher, and DFT didn't calculate them, so one may still be lower. The nearest is in space group Pmmn, and is estimated to lie about 20 meV per atom higher.", "The relaxed crystal is itself among the listed phases, one from the Materials Project, and the Materials Project or the COD lists a sample in its space group.", "No moments survive from a start with parallel spins."]}, "run_times": {"relaxation_and_ground_state": ["The learned potential PET-MAD, first guess at the structure, which DFT may not use (14 atoms): 18 s on 4 vCPUs (AMD EPYC).", "r²SCAN single point, 2 runs (14 atoms): 22 s (120 k-points, light settings) and 51 s (30 k-points, spin-polarised) on 4 vCPUs (AMD EPYC).", "r²SCAN single point, 2 runs (14 atoms): 19 s (120 k-points, spin-polarised, light settings) and 21 s (432 k-points) on 16 vCPUs (AMD EPYC).", "r²SCAN relaxation, 2 runs (14 atoms): 59 s (120 k-points, 6 steps) and 2.2 min (432 k-points, 5 steps) on 16 vCPUs (AMD EPYC).", "r²SCAN single point with band energies (14 atoms, 140 k-points, bands at 156 k-points): 31 s on 16 vCPUs (AMD EPYC).", "r²SCAN single point with density of states (14 atoms, 100 k-points, 800-point k-mesh for the density of states): 21 s on 16 vCPUs (AMD EPYC).", "r²SCAN+SOC single point with density of states (14 atoms, 100 k-points, 800-point k-mesh for the density of states): 7.1 min on 16 vCPUs (AMD EPYC).", "Together these used 3.3 vCPU-hours."]}}